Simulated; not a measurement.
{"material": "amorphous SiO₂/largely crystalline HfO₂ with an oxide layer of 50% Pr and 50% W", "family": "dipole layers between amorphous silica and largely crystalline hafnia", "design": {"dopant": "Pr", "codopant": "W", "share": 50}, "added_cations_1e14_per_cm2": {"Pr": 3.63, "W": 3.63}, "method": "Learned potentials made this structure. NEP89 quenched the two films, and PET-MAD relaxed them, and then, with every mass set to 25 u, melted the middle of the stack at 5000 K, held it at 3200 K for 4.5 ps, cooled it to 1400 K in 9 ps and then to 100 K, and relaxed it. r²SCAN in our DFT code at 500 eV (PAW, Γ point, dipole correction) then relaxed it for up to 12 steps, towards 0.12 eV/Å. Atoms tagged 0 stayed where the potentials put them, and those tagged 2 moved as one body. The undoped stacks' and crystalline oxides' values were calculated beforehand in our DFT code, with the same PAW files. A threshold shift is the vacuum step of a blank, which is the same stack with a layer of HfO₂, less this stack's. The learned potential is poor for open 4f shells, so it melted La in place of Pr, and only the DFT relaxation tells the two apart. There Pr is trivalent, with its 4f electrons held in the core, so their levels are left out of the gap.", "check_against_measurements": "This method missed its check: for six elements, differences between mean shifts were 0.32 V off, where 0.25 was allowed and predicting no change gives 0.44. That supports a large change's direction, and not its size. The other quantities are unchecked. No measured shift was compared for Pr. No measured shift was compared for W.", "limits": "There is no silicon channel, gate metal or fixed charge, and the layer was put at the interface by hand. The potentials have no explicit long-range electrostatics. PET-MAD's energies favour large dipoles more than r²SCAN's do, so it probably exaggerates differences between layers. The slab's free faces can set its gap. The melt's height is fixed by an assumed volume for each oxide, which the added thickness mostly repeats.", "note": "This is one small glass. Its step scatters from glass to glass by 0.6 to 1.2 V, depending on the layer, so only the mean of many is a prediction. A state's shares are as our DFT code divides it among the atoms, and another division would give other shares.", "caution": "Some of these results are doubtful; see the notes after them.", "zero_of_the_shifts": "The blank only adds HfO₂ to HfO₂, which should shift nothing, yet its vacuum step lies 0.26 ± 0.05 V from that of the stack with no layer, for an unknown cause. So the zero of these shifts is unsure by about that much, and those from the blank were mostly more negative than the measured ones.", "threshold_shift_of_all_cells_V": {"mean": -0.408, "standard_error": 0.081, "cells": 127, "mean_from_the_stack_with_no_layer": -0.145}, "r2SCAN": {"vacuum_step_hafnia_less_silica_eV": -2.268, "slab_gap_eV": 3.304, "highest_filled_state_shares": {"Si": 0.03, "O": 0.95, "Hf": 0.0, "W": 0.0, "Pr": 0.02}, "lowest_empty_state_shares": {"Si": 0.01, "O": 0.36, "Hf": 0.05, "W": 0.56, "Pr": 0.01}, "threshold_shift_V": -0.134, "largest_force_left_eV_per_angstrom": 0.118, "dopants": {"Pr": {"effective_coordination_number": 5.59, "oxygen_bond_angstrom": 2.431, "share_of_its_oxygens_on_Si": 0.44, "share_of_its_oxygens_on_Hf": 0.22}, "W": {"effective_coordination_number": 4.54, "oxygen_bond_angstrom": 1.833, "share_of_its_oxygens_on_Si": 0.3, "share_of_its_oxygens_on_Hf": 0.35}}, "Si_O_Si_bridges": 42, "oxygens_on_one_Si": 12, "O_O_bonds": 0}, "structure_from_the_learned_potentials": {"cell_angstrom": [10.5, 10.5, 30.0], "elements": "Si O O O O O Si Si Si O O Si O O O O Si O Si O O Si Si O O O Si O O Si O O Si Si O Si O Si O O Si Si Si O O O O O Si O O O O O O O O O Si O O O Si O Si O Si O O O Si O Hf Hf Hf O O O O O O O O O O O O Hf Hf Hf O O Hf Hf Hf O Hf Hf O Hf Hf O O O O O Hf O O O Hf Hf O Hf O O O Hf O Hf O O O O O O O O Hf O O O O O O Hf Hf Hf O Hf O O O O O O W O W O O O O Pr W O O O O Pr Pr W Pr O O O O O O O", "tags": "11100010111010010101100000010100011110001100100101010010101101101001010122221122211221111112112221212121112211112111221221111222221221212221112211111111111111111111111111", "positions_angstrom": [[9.811, 6.527, 10.832], [9.072, 5.504, 9.797], [5.196, 9.795, 10.096], [1.648, 9.165, 5.551], [3.771, 7.743, 5.173], [7.476, 1.032, 5.814], [10.046, 3.112, 12.516], [8.667, 5.42, 8.227], [10.049, 0.116, 13.062], [3.382, 9.603, 13.942], [5.047, 8.404, 12.278], [5.131, 8.196, 5.96], [1.404, 7.94, 13.338], [7.151, 5.95, 8.108], [3.136, 3.356, 7.117], [9.229, 9.575, 12.093], [9.757, 3.975, 6.205], [9.51, 1.592, 12.739], [4.71, 3.02, 7.089], [0.316, 3.311, 11.096], [1.939, 4.32, 9.268], [0.182, 9.459, 6.167], [2.316, 7.725, 5.87], [6.136, 0.165, 7.836], [9.752, 8.157, 5.83], [8.655, 4.036, 7.394], [6.038, 0.501, 6.277], [2.826, 9.352, 11.405], [9.465, 2.635, 5.4], [1.475, 4.442, 10.81], [4.958, 1.707, 6.151], [1.26, 6.576, 5.45], [10.224, 6.617, 6.015], [4.238, 8.774, 10.887], [6.072, 5.249, 12.71], [5.977, 2.688, 9.97], [9.883, 10.121, 14.574], [5.891, 5.716, 7.119], [1.317, 1.88, 8.418], [0.708, 3.971, 6.922], [6.519, 10.387, 9.374], [4.927, 9.198, 13.703], [0.189, 0.71, 8.577], [9.818, 6.382, 7.586], [6.857, 1.336, 9.98], [0.458, 9.828, 7.743], [9.933, 0.17, 5.451], [5.288, 2.779, 11.451], [9.016, 1.282, 6.168], [6.713, 2.539, 13.61], [6.062, 6.858, 5.944], [10.249, 0.2, 10.04], [9.345, 1.273, 7.788], [4.539, 5.926, 8.01], [3.818, 7.574, 9.879], [2.402, 7.455, 7.48], [9.944, 8.004, 10.122], [9.585, 5.311, 5.277], [2.14, 9.294, 12.891], [2.679, 4.36, 11.848], [4.741, 8.423, 7.531], [5.881, 10.485, 13.834], [9.291, 9.431, 10.452], [5.104, 2.772, 8.633], [6.226, 1.378, 14.642], [5.697, 9.625, 5.454], [1.774, 3.389, 7.987], [0.813, 5.916, 11.06], [5.662, 4.224, 6.519], [2.077, 3.89, 15.773], [3.788, 7.325, 8.287], [7.835, 9.496, 9.716], [4.336, 4.507, 24.387], [7.836, 9.76, 24.405], [6.085, 1.843, 23.29], [7.836, 0.728, 23.013], [2.607, 7.677, 21.114], [7.78, 1.834, 19.328], [6.087, 8.465, 24.774], [4.337, 3.254, 22.802], [7.839, 8.509, 22.82], [6.067, 4.609, 20.908], [8.056, 8.76, 16.195], [6.083, 5.655, 24.82], [6.082, 0.409, 24.826], [3.978, 10.22, 19.664], [5.989, 2.106, 21.153], [2.593, 6.128, 19.317], [4.476, 8.591, 20.714], [6.128, 6.005, 19.402], [6.119, 7.31, 21.135], [4.336, 0.727, 23.005], [9.498, 6.014, 19.373], [0.813, 3.508, 20.656], [4.335, 9.762, 24.402], [0.835, 0.728, 23.006], [0.835, 4.509, 24.392], [7.821, 3.417, 20.654], [4.338, 8.507, 22.818], [5.918, 0.842, 19.485], [7.834, 4.507, 24.39], [9.827, 6.195, 17.356], [2.586, 0.411, 24.823], [0.52, 3.472, 13.729], [8.285, 9.778, 18.856], [2.569, 4.721, 20.832], [2.587, 7.097, 23.299], [9.582, 3.215, 24.765], [9.593, 2.101, 21.156], [0.706, 2.137, 19.187], [4.319, 3.528, 20.675], [0.714, 8.602, 20.732], [9.589, 8.468, 24.776], [7.906, 8.657, 20.651], [0.82, 4.762, 18.941], [0.813, 7.25, 19.311], [7.836, 5.983, 23.007], [9.585, 1.846, 23.294], [7.54, 6.116, 14.897], [9.587, 7.098, 23.3], [2.587, 5.656, 24.82], [6.248, 0.086, 17.619], [9.55, 9.866, 20.99], [9.556, 7.316, 21.139], [4.409, 2.199, 19.059], [2.587, 3.216, 24.758], [0.831, 3.255, 22.808], [9.587, 0.411, 24.827], [2.586, 1.844, 23.288], [7.835, 3.256, 22.805], [2.598, 2.121, 21.031], [9.585, 5.656, 24.82], [0.837, 5.98, 23.006], [6.229, 9.817, 20.747], [0.836, 8.506, 22.818], [9.656, 0.793, 19.513], [0.836, 9.762, 24.401], [6.086, 7.098, 23.298], [6.084, 3.213, 24.759], [2.502, 1.06, 19.135], [4.368, 4.788, 18.985], [9.581, 4.595, 20.864], [4.337, 5.98, 23.001], [2.586, 8.468, 24.772], [7.793, 4.737, 19.074], [1.174, 0.114, 12.853], [0.677, 5.099, 16.776], [4.716, 5.224, 15.097], [5.944, 6.455, 15.493], [1.098, 10.127, 19.483], [4.364, 7.294, 19.221], [7.033, 3.896, 10.3], [9.129, 6.723, 12.266], [0.699, 1.83, 15.681], [7.961, 10.311, 16.973], [0.5, 5.94, 15.149], [7.534, 1.001, 15.573], [5.361, 8.095, 14.86], [2.484, 1.5, 17.217], [4.022, 3.4, 16.871], [2.31, 5.292, 13.778], [6.788, 3.787, 12.218], [9.564, 7.64, 14.23], [7.818, 7.242, 19.228], [2.35, 5.889, 17.321], [6.042, 6.33, 17.243], [5.044, 1.96, 15.515], [8.632, 3.962, 12.459], [10.224, 3.578, 16.748], [9.588, 0.673, 17.311]]}, "structure_after_r2SCAN": {"cell_angstrom": [10.5, 10.5, 30.0], "elements": "Si O O O O O Si Si Si O O Si O O O O Si O Si O O Si Si O O O Si O O Si O O Si Si O Si O Si O O Si Si Si O O O O O Si O O O O O O O O O Si O O O Si O Si O Si O O O Si O Hf Hf Hf O O O O O O O O O O O O Hf Hf Hf O O Hf Hf Hf O Hf Hf O Hf Hf O O O O O Hf O O O Hf Hf O Hf O O O Hf O Hf O O O O O O O O Hf O O O O O O Hf Hf Hf O Hf O O O O O O W O W O O O O Pr W O O O O Pr Pr W Pr O O O O O O O", "tags": "11100010111010010101100000010100011110001100100101010010101101101001010122221122211221111112112221212121112211112111221221111222221221212221112211111111111111111111111111", "positions_angstrom": [[9.743, 6.586, 10.844], [9.061, 5.541, 9.796], [5.089, 9.871, 10.059], [1.648, 9.165, 5.551], [3.771, 7.743, 5.173], [7.476, 1.032, 5.814], [9.8, 3.255, 12.388], [8.667, 5.42, 8.227], [9.844, 0.323, 12.943], [3.048, 9.886, 13.826], [4.87, 8.687, 12.334], [5.131, 8.196, 5.96], [1.154, 8.123, 13.229], [7.151, 5.95, 8.108], [3.136, 3.356, 7.117], [9.032, 9.67, 12.079], [9.757, 3.975, 6.205], [9.222, 1.748, 12.562], [4.71, 3.02, 7.089], [0.157, 3.383, 11.013], [1.895, 4.337, 9.273], [0.182, 9.459, 6.167], [2.316, 7.725, 5.87], [6.136, 0.165, 7.836], [9.752, 8.157, 5.83], [8.655, 4.036, 7.394], [6.038, 0.501, 6.277], [2.655, 9.406, 11.281], [9.465, 2.635, 5.4], [1.39, 4.446, 10.805], [4.958, 1.707, 6.151], [1.26, 6.576, 5.45], [10.224, 6.617, 6.015], [4.122, 8.873, 10.863], [5.878, 5.546, 12.423], [5.958, 2.701, 9.968], [9.731, 10.451, 14.494], [5.891, 5.716, 7.119], [1.317, 1.88, 8.418], [0.708, 3.971, 6.922], [6.456, 10.41, 9.382], [4.62, 9.589, 13.681], [0.189, 0.71, 8.577], [9.818, 6.382, 7.586], [6.815, 1.338, 10.027], [0.458, 9.828, 7.743], [9.933, 0.17, 5.451], [5.199, 2.877, 11.399], [9.016, 1.282, 6.168], [6.399, 2.986, 13.667], [6.062, 6.858, 5.944], [10.177, 0.212, 10.023], [9.345, 1.273, 7.788], [4.539, 5.926, 8.01], [3.813, 7.606, 9.887], [2.402, 7.455, 7.48], [9.91, 8.058, 10.139], [9.585, 5.311, 5.277], [1.889, 9.464, 12.731], [2.527, 4.354, 11.905], [4.741, 8.423, 7.531], [5.478, 10.942, 13.798], [9.198, 9.463, 10.438], [5.104, 2.772, 8.633], [5.879, 1.799, 14.646], [5.697, 9.625, 5.454], [1.774, 3.389, 7.987], [0.74, 5.939, 11.129], [5.662, 4.224, 6.519], [1.65, 4.306, 15.68], [3.788, 7.325, 8.287], [7.748, 9.478, 9.704], [3.889, 4.964, 24.285], [7.389, 10.216, 24.303], [5.638, 2.3, 23.188], [7.389, 1.184, 22.911], [2.163, 8.117, 21.009], [7.346, 2.228, 19.233], [5.64, 8.922, 24.672], [3.89, 3.711, 22.7], [7.392, 8.966, 22.718], [5.617, 5.043, 20.811], [7.765, 9.131, 16.091], [5.636, 6.111, 24.718], [5.635, 0.865, 24.724], [3.545, 10.661, 19.563], [5.54, 2.533, 21.043], [2.141, 6.562, 19.221], [4.04, 9.028, 20.6], [5.676, 6.424, 19.304], [5.667, 7.751, 21.04], [3.889, 1.184, 22.903], [9.047, 6.438, 19.259], [0.363, 3.958, 20.557], [3.888, 10.218, 24.3], [0.388, 1.185, 22.904], [0.388, 4.965, 24.29], [7.375, 3.833, 20.54], [3.891, 8.964, 22.716], [5.458, 1.273, 19.356], [7.387, 4.964, 24.288], [9.395, 6.607, 17.244], [2.139, 0.868, 24.721], [0.209, 3.632, 13.649], [7.979, 10.137, 18.777], [2.118, 5.167, 20.749], [2.14, 7.554, 23.197], [9.135, 3.672, 24.664], [9.145, 2.546, 21.063], [0.278, 2.569, 19.11], [3.867, 3.961, 20.574], [0.267, 9.032, 20.628], [9.142, 8.924, 24.674], [7.476, 9.086, 20.545], [0.377, 5.188, 18.855], [0.36, 7.683, 19.204], [7.389, 6.439, 22.905], [9.138, 2.302, 23.192], [7.104, 6.559, 14.745], [9.14, 7.555, 23.198], [2.14, 6.113, 24.718], [5.913, 0.397, 17.563], [9.117, 10.306, 20.944], [9.112, 7.748, 21.033], [3.971, 2.645, 18.935], [2.14, 3.672, 24.656], [0.384, 3.712, 22.706], [9.14, 0.867, 24.725], [2.139, 2.301, 23.186], [7.388, 3.712, 22.703], [2.171, 2.561, 20.938], [9.138, 6.112, 24.718], [0.39, 6.437, 22.904], [5.802, 10.246, 20.598], [0.389, 8.963, 22.716], [9.246, 1.21, 19.446], [0.389, 10.219, 24.299], [5.639, 7.555, 23.196], [5.638, 3.67, 24.657], [2.069, 1.5, 19.032], [3.898, 5.214, 18.894], [9.125, 5.034, 20.763], [3.89, 6.437, 22.9], [2.139, 8.925, 24.67], [7.341, 5.141, 18.973], [0.928, 0.269, 12.581], [0.239, 5.494, 16.669], [4.263, 5.704, 14.875], [5.522, 6.865, 15.392], [0.676, 10.565, 19.417], [3.921, 7.729, 19.116], [6.968, 3.949, 10.231], [9.02, 6.814, 12.243], [0.287, 2.194, 15.624], [7.623, 10.666, 16.9], [0.034, 6.265, 15.023], [7.217, 1.342, 15.497], [5.029, 8.579, 14.936], [2.072, 1.946, 17.128], [3.585, 3.88, 16.779], [1.866, 5.61, 13.621], [6.597, 4.033, 12.131], [9.21, 7.978, 14.136], [7.356, 7.651, 19.132], [1.901, 6.297, 17.227], [5.598, 6.6, 17.136], [4.76, 2.394, 15.592], [8.438, 4.166, 12.377], [9.798, 3.968, 16.681], [9.223, 1.078, 17.246]]}, "notes_on_the_results": {"known_limit": "Where our DFT code holds a lanthanide's 4f shell in the core, it uses pslibrary's PAW files with an added f projector. That projector was set by agreement with VASP, so a repeat in VASP isn't wholly independent. "}, "run_times": ["melt and quench of 2 cells with the learned potential PET-MAD, 64 runs (170 atoms): 2,576 to 5,684 s each on 4 vCPUs (AMD EPYC, Intel Xeon).", "r²SCAN relaxation in our DFT code, 128 runs (170 atoms): 158 to 1,750 s each on 16 vCPUs (AMD EPYC, Intel Xeon).", "HSE06 single point in our DFT code, 4 runs (170 atoms): 580 to 999 s each on 16 vCPUs (AMD EPYC, Intel Xeon)."]}